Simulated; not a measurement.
{"formula": "PuMg2Bi2", "space_group": "P-3m1", "property": "band gap", "method": {"name": "HSE06, without phonons or spin–orbit coupling", "program": "dft"}, "notes": ["The run keeps the crystal's symmetry, so it could miss a gap that needs orbitals or charges to order.", "HSE06 exaggerates a metal's splitting of the spins, and can make a half-metal of one that really has no such gap, or no moments.", "The remaining notes are on the crystal's structure and ground state.", "A partly filled 5f shell has several states in r²SCAN, and a calculation can end in one that is up to 0.1 eV per atom above the lowest, with another gap and another ranking of the magnetic orders. In our tests, r²SCAN's volumes for metals with moments on plutonium ran from 6% too small to 10% too large.", "The ground state's moments on plutonium are the spins alone, without the orbital moments that spin–orbit coupling brings. The real moments on plutonium, and their order, may be quite different, and in many such metals they vanish.", "DFT can miss strong correlation in the 5f bands of plutonium, so the real states at the Fermi level may be quite different.", "r²SCAN+rVV10 can give a metal moments that are too large, or that the real one lacks, and can choose the wrong order."], "caution": "Some of these results are doubtful; see the notes after them.", "structure": {"cell": {"a": 4.758, "c": 7.612}, "sites": [["Pu", "1a", 0, 0, 0], ["Mg", "2d", "1/3", "2/3", 0.3663], ["Bi", "2d", "1/3", "2/3", 0.7567]], "relaxed_in": "r²SCAN+rVV10", "starting_structure": "a calculated one from the Open Quantum Materials Database"}, "values": {"band_gap_eV": 0.0, "gap_of_one_spin_eV": 1.19}, "ground_state": {"method": "r²SCAN+rVV10", "program": "dft", "energy_above_hull_meV_per_atom": 0, "band_gap_eV": 0.0, "band_gap_with_spin_orbit_eV": 0.0, "magnetic_order": "ferromagnetic"}, "notes_on_the_results": {"notes": ["It is a half-metal in HSE06: the minority spin has a gap of 1.19 eV, with the Fermi level about 0.9 eV above the gap's lower edge.", "In r²SCAN+rVV10 it is a half-metal too.", "The remaining notes are on the crystal's structure and ground state.", "Spin–orbit coupling takes the ground state's density of states at the Fermi level from 0.37 to 0.49 per eV per atom."], "on_the_method": {"known_error": "In our tests HSE06 and r²SCAN disagreed on which magnets are half-metals, as on Co₂MnSi and Co₂FeSi, and we have no test of one spin's gap against measurement."}}, "run_times": {"this_property": ["HSE06 single point with band energies, 2 runs (5 atoms, 144 k-points, bands at 4 k-points, spin-polarised): 10 to 37 min each on 16 vCPUs (Intel Xeon).", "PBEsol+U single point, 3 runs (5 atoms, 18 k-points, spin-polarised): 5 to 7 s each on 4 vCPUs (Intel Xeon), summing to 18 s.", "PBEsol+U search for the lowest filling of the orbitals (5 atoms, 18 k-points, spin-polarised, light settings): 37 s on 4 vCPUs (Intel Xeon).", "Together these used 13 vCPU-hours."]}}